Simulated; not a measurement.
{"step": "Si2H6* → SiH3SiH2* + H*", "covered_by": "F*, 24 in the cell, or 17.7 a nm²", "face": "Mo₃Si(110)", "about": "Part of a network of reactions for the thermal atomic layer deposition of Mo3Si on itself. The slab was cut from the crystal at rev-vdW-DF2's lattice (a = 4.891 Å), and is 6.7 Å thick, with its lowest 44% of atoms held and Si outermost. In rev-vdW-DF2 it had the lowest surface energy of 15 endings of 5 low-index faces that aren't polar, each in its smallest cell, at chemical potentials midway between those of the film's equilibria with its two neighbouring solids. In rev-vdW-DF2's tests of this slab with Cl, CO and an adatom, a finer k-mesh than the energies' moved an energy of adsorption by up to 0.008 eV (0.5%), a wider cell (where the site was the same) by 0.005 eV (0.3%), and more held layers by 0.05 eV (3.1%), where the percentages are of those energies' mean size.", "method": "Plane-wave PAW DFT in our DFT code. rev-vdW-DF2 made the structures and vibrations, from starts that learned potentials proposed, and r²SCAN+rVV10, optB88-vdW and RPBE are single points on those structures. optB88-vdW is close kin to rev-vdW-DF2, so their agreement shows little. RPBE has no dispersion, so it binds large fragments too weakly, to the slab and to each other. A star marks what is adsorbed. Energies are electronic, with no zero-point energy unless they say so. PET-MAD ran with D3 dispersion. The slab is Mo48Si24, with its lowest 32 atoms held, in a cell of 1.35 nm² by 25 Å, with a dipole correction. Its k-mesh is 2×2 shifted for structures and 3×3 shifted for energies, which are extrapolated from a Gaussian smearing of 0.2 eV. Each energy had a search for lower electronic states. rev-vdW-DF2's also tested for a magnet, and the other methods have spin only where it found one. In a bond or a structure the slab's atoms are marked (s) and the layer's (l), and z is from the slab's highest atom under the layer alone. Atoms count as bonded within 1.22 times the sum of their covalent radii plus 0.1 Å, and hollows of different stacking aren't told apart. Wavenumbers are with the slab held still, so by the reduced mass the stretch of a bond to one of its atoms is too low, by up to about half where that atom is much the lighter. The layer is held still too, so the stretch of a heavy atom's bond to one of its light atoms can be several times too low. The layer's copies are spectators, and whatever the equation names is added to them. Every structure has that same count, which stay whole on the slab but are arranged anew, and its energy is taken against the layer alone, as its own search arranged it, which needn't be the lowest way. What is added can squeeze the spectators into the rest of a small cell, which can cost more than on a wide face at this coverage. Only a metal atom that is added, bare or in a complex, may bond to spectators, and not if one of its ligands is their like. Any other bond to one counts as another species, and so as another step. Whether such a layer would form, or last at a process's temperature, isn't tested here. Each reactant and product is at its lowest found, in a cell of its own with the whole layer. But Si2H6* was sought by landing the free molecule, so a lower form may lie behind a barrier. A path may pass through such a form, and the values still count from the given one.", "the_layer_alone_in_rev-vdW-DF2": {"copies_by_their_bonds": {"F to 1 Mo and 1 Si": 16, "F to 1 Si": 8}, "it_rebuilds_the_face": "It moves atoms of the slab by up to about 0.9 Å."}, "search": "The learned potential PET-MAD began 18 scans and 40 guesses with the bonds half made, tried tops in 64 further arrangements of the spectators, and refined the lowest. DFT tried 2 of its lowest paths, and a lower one may exist. Moves between sites, of the spectators too, are taken to be faster than the step.", "known_errors": ["Against 15 barriers of small molecules on Ru, Rh, Ir and NiAl, derived from measurements (three are those of functionals that match molecular beams, one of them RPBE), the mean absolute error was 0.41 eV (46% of the mean size) in rev-vdW-DF2, 0.50 (55%) in r²SCAN+rVV10, 0.35 (39%) in optB88-vdW and 0.16 (18%) in RPBE. On average rev-vdW-DF2 put the 7 from the gas 0.56 eV (77%) too low, the 5 splittings on the surface 0.29 eV (31%) too low and the 3 recombinations 0.28 eV (22%) too high. In rev-vdW-DF2, 29 differences between them of over 0.2 eV (0.87 on average) were 58% off, and 86% had the right sign. So rev-vdW-DF2 missed our pass mark (0.2 eV and 25%, with differences under 50% off and 85% right in sign). RPBE met it. Trends between faces are barely tested. No measured case had a halogen, a precursor or a large ligand, or was on Mo or a silicide.", "That check is of clean faces. Among spectators only two values were checked, water's binding among O on Ru and CO's barrier to burning among O on Rh (with 0.44 of a layer, against the measured 0.5), and the mean absolute error was 0.18 eV (20% of the mean size) in rev-vdW-DF2, 0.33 (37%) in r²SCAN+rVV10, 0.18 (21%) in optB88-vdW and 0.27 (30%) in RPBE. These are too few for a pass.", "A lower arrangement may exist. A fragment that is no step's reactant has seldom had such a start.", "Of 161 random states and tops on covered faces, a search twice as long from another seed found one lower by over 0.1 eV for 29 (18%), by 1.12 eV at most, and only a higher one for 25. It found one for 1 of the 2 that had none.", "In 14 random cases with no spin in the narrower cells, VASP's r²SCAN+rVV10 gave the saddles' heights over their two ends within 0.008 eV of this program's on average (1.0% of their mean size), and 0.04 eV at worst."], "outcome": "The top is a saddle that was converged on DFT's forces, with a negative curvature along its mode. DFT relaxations from its two sides gave the structures before and after it. Those could stop at 0.05 eV/Å, so either may be a shelf and no true minimum.", "top_above_the_reactants_eV": {"covered": {"rev-vdW-DF2": 2.6, "r²SCAN+rVV10": 2.73, "optB88-vdW": 2.51, "RPBE": 3.36, "range": "0.85 eV, 30% of their mean size (0.22 eV without RPBE)"}, "clean": {"rev-vdW-DF2": 0.33, "r²SCAN+rVV10": 0.4, "optB88-vdW": 0.28, "RPBE": 0.21}}, "top_above_the_free_molecule_eV": {"covered": {"rev-vdW-DF2": 2.32, "r²SCAN+rVV10": 2.46, "optB88-vdW": 2.09, "RPBE": 3.49, "range": "1.40 eV, 54% of their mean size (0.37 eV without RPBE)", "signs": "agree"}, "clean": {"rev-vdW-DF2": -1.39, "r²SCAN+rVV10": -1.46, "optB88-vdW": -1.25, "RPBE": -0.61}}, "top_above_the_products_eV": {"covered": {"rev-vdW-DF2": 0.89, "r²SCAN+rVV10": 0.93, "optB88-vdW": 1.06, "RPBE": 1.66, "range": "0.77 eV, 68% of their mean size (0.17 eV without RPBE)"}, "clean": {"rev-vdW-DF2": 0.75, "r²SCAN+rVV10": 0.88, "optB88-vdW": 0.56, "RPBE": 0.52}}, "reaction_energy_eV": {"covered": {"rev-vdW-DF2": 1.71, "r²SCAN+rVV10": 1.8, "optB88-vdW": 1.45, "RPBE": 1.7, "range": "0.35 eV, 21% of their mean size (0.35 eV without RPBE)", "signs": "agree"}}, "rise_of_the_top_from_the_clean_face_eV": {"rev-vdW-DF2": 3.7, "r²SCAN+rVV10": 3.92, "optB88-vdW": 3.35, "RPBE": 4.1, "range": "0.75 eV, 20% of their mean size (0.57 eV without RPBE)", "signs": "agree"}, "rates": {"about": "By transition-state theory, at kT/h over the highest in free energy of the top and the two sides, with no tunnelling, diffusion or count of equivalent paths. Where two fragments meet, a constant is per site, and is to be multiplied by both coverages. The adsorbate's atoms vibrate harmonically on a rigid slab, with imaginary modes and those under 50 cm⁻¹ raised to that, which understates the entropy of what is loosely bound. They leave out the layer's own vibrations and the entropy of its arrangements.", "°C": [200, 300, 400], "forward": {"rev-vdW-DF2_zero_point_change_to_the_top_eV": 0.0, "rev-vdW-DF2_prefactor_over_the_top_at_300_°C_per_s": "6.1e+10", "log10_rate_constant_per_s": {"rev-vdW-DF2": [-16.9, -12.1, -8.7], "r²SCAN+rVV10": [-18.3, -13.3, -9.7], "optB88-vdW": [-16.0, -11.3, -8.1], "RPBE": [-25.0, -18.8, -14.4], "range": [9.0, 7.5, 6.3], "range_without_RPBE": [2.3, 2.0, 1.6]}}, "backward": {"rev-vdW-DF2_zero_point_change_to_the_top_eV": -0.04, "rev-vdW-DF2_prefactor_over_the_top_at_300_°C_per_s": "1.0e+13", "log10_rate_constant_per_s": {"rev-vdW-DF2": [3.8, 5.5, 6.7], "r²SCAN+rVV10": [3.4, 5.1, 6.3], "optB88-vdW": [2.0, 4.0, 5.4], "RPBE": [-4.3, -1.3, 0.9], "range": [8.1, 6.8, 5.8], "range_without_RPBE": [1.8, 1.5, 1.3]}}, "from_the_gas": {"about": "Of an ideal gas that is trapped at every collision, and then either leaves or takes this step, on 15 sites a nm². It assumes a free way to where the path begins, which may be a ready hole in the layer, so the real chance may be orders of magnitude lower.", "collisions_per_site_and_s_at_10_Pa": [10000.0, 9300.0, 8600.0], "log10_chance_per_collision_if_the_way_in_is_free": {"rev-vdW-DF2": [-29.3, -24.8, -21.6], "r²SCAN+rVV10": [-30.8, -26.1, -22.7], "optB88-vdW": [-26.9, -22.8, -20.0], "RPBE": [-41.8, -35.1, -30.4], "range": [14.9, 12.3, 10.4], "range_without_RPBE": [3.9, 3.3, 2.7]}}}, "in_rev-vdW-DF2": {"apart": {"Si2H6*": "it lies clear of the slab", "H*": "H to 3 Mo", "SiH3SiH2*": "Si to 1 Si"}, "along_the_path": {"before": {"eV_against_the_top_on_the_structures_mesh": -1.09, "parting_Si1–H2_Å": 1.61, "bonded": "H to 1 Mo"}, "top": {"eV_against_the_top_on_the_structures_mesh": 0.0, "parting_Si1–H2_Å": 2.47, "bonded": "Si to 1 Mo; H to 2 Mo"}, "after": {"eV_against_the_top_on_the_structures_mesh": -0.34, "parting_Si1–H2_Å": 3.15, "bonded": "Si to 1 Mo; H to 3 Mo"}}, "at_the_top": {"bonds_to_the_slab_Å": {"Si1–Mo(s)": [3.04], "H2–Mo(s)": [1.75, 1.94]}, "own_bonds_Å": {"Si1–H3": 1.48, "Si1–H4": 1.49, "Si1–Si5": 2.36, "Si5–H6": 1.48, "Si5–H7": 1.5, "Si5–H8": 1.49}, "bader_charge_e": -0.09, "bader_charges_e": {"Si1": 1.25, "H2": -0.34, "H3": -0.59, "H4": -0.61, "Si5": 2.08, "H6": -0.62, "H7": -0.62, "H8": -0.63}, "work_function_eV": {"the_layer_alone": 6.38, "with_it": 6.17}, "wavenumbers_cm-1": "561i 63 105 116 156 172 203 395 414 489 552 722 737 793 836 909 917 930 1833 2126 2177 2191 2209 2222", "to_the_nearest_spectators_Å": ["H2–F(l) 2.00", "H6–F(l) 2.54", "Si1–F(l) 2.84"], "structure_Å": "Si1 0.00 0.00 1.88; H2 0.69 0.60 -0.41; H3 -0.96 -0.87 2.60; H4 -0.29 1.38 2.36; Si5 1.94 -0.48 3.14; H6 2.95 0.60 3.13; H7 1.21 -0.46 4.45; H8 2.56 -1.82 2.95; Mo(s) -0.76 -0.13 -1.06; Mo(s) 2.40 0.22 -1.26; F(l) 1.96 1.88 0.47; F(l) 4.25 2.27 1.73; F(l) -0.08 -2.73 1.10"}}, "notes": ["Si2H6* is bound differently on the clean face (Si to 2 Mo and 2 Si; H to 1 Mo; Si to 1 Mo and 1 Si; H to 1 Si), so the two faces' values are of unlike states.", "The two faces' tops are bound in unlike ways, so their difference includes a change of path.", "In RPBE the reactant lies above the free molecule at this structure, so barriers and rates from that state mean little there."], "doubts": ["Some of these results are doubtful; see the notes after them."], "notes_on_the_results": {"doubts": ["Si2H6*, with the layer, moves an atom of the slab by about 0.95 Å, so it doesn't simply lie on the face as that was cut.", "On PET-MAD 20 of 112 starts of Si2H6* broke up, so it may split where it reaches the slab, as most of those starts put it in a ready hole in the layer. Its state is only the lowest that stayed whole.", "H*, with the layer, moves an atom of the slab by about 1.16 Å, so it doesn't simply lie on the face as that was cut.", "SiH3SiH2*, with the layer, moves an atom of the slab by about 1.67 Å, so it doesn't simply lie on the face as that was cut.", "In rev-vdW-DF2 2 of 4 starts of SiH3SiH2* didn't stay as they were. The lowest of those moved an atom of the surface by 2.3 Å, 1.88 eV below the given state, which may be short-lived.", "The top, with the layer, moves an atom of the slab by about 1.5 Å, so it doesn't simply lie on the face as that was cut."]}, "run_times": ["a search for a fragment's layers with the learned potential PET-MAD (104 atoms): 5,550 s on 16 vCPUs (AMD EPYC).", "anneals by molecular dynamics, and relaxations with a learned potential, and not DFT (96 atoms): 98 s on one shared H100.", "relaxations with a learned potential, and not DFT (96 atoms): 2 s on one shared H100.", "rev-vdW-DF2 relaxation of a slab in our DFT code, 5 runs (96 atoms): 118 to 394 s each on 16 vCPUs (AMD EPYC, Intel Xeon).", "rev-vdW-DF2 single point on a slab in our DFT code, with a search for lower electronic states, 4 runs (96 to 104 atoms): 72 to 603 s each on 16 vCPUs (AMD EPYC, Intel Xeon).", "a search for a fragment's poses with the learned potential PET-MAD (80 atoms): 496 s on 16 vCPUs (AMD EPYC).", "a search for a step's saddles with the learned potential PET-MAD, 2 runs (80 to 104 atoms): 943 to 2,066 s each on 16 vCPUs (AMD EPYC).", "a search for a fragment's poses among spectators with the learned potential PET-MAD (104 atoms): 1,429 s on 16 vCPUs (AMD EPYC).", "rev-vdW-DF2 search for a saddle and its ends in our DFT code, with the learned potential PET-MAD choosing the steps (104 atoms): 1,372 s on 16 vCPUs (AMD EPYC).", "r²SCAN+rVV10 single point on a slab in our DFT code, with a search for lower electronic states, 2 runs (96 to 104 atoms): 311 to 349 s each on 16 vCPUs (Intel Xeon).", "optB88-vdW single point on a slab in our DFT code, with a search for lower electronic states, 2 runs (96 to 104 atoms): 70 to 74 s each on 16 vCPUs (AMD EPYC, Intel Xeon).", "RPBE single point on a slab in our DFT code, with a search for lower electronic states, 2 runs (96 to 104 atoms): 52 to 84 s each on 16 vCPUs (AMD EPYC, Intel Xeon).", "rev-vdW-DF2 force constants of an adsorbate by finite differences in our DFT code, 2 runs (104 atoms): 323 to 410 s each on 16 vCPUs (AMD EPYC)."]}